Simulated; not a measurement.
{"formula": "CuNiSbS4", "space_group": "Imma", "property": "band gap and magnetic moments under pressure", "method": {"name": "r²SCAN, from cells of slightly less and more volume with the shape and atoms relaxed, at 0 K", "program": "dft", "known_error": "In our tests of r²SCAN on nine mostly stiff crystals without moments, the gap's dE/d ln V was on average 1.0 eV from the measured one and its dE/dP 7 meV per GPa, though a soft crystal's error per GPa can be many times that, and those tests say nothing of a magnet's slopes."}, "notes": ["The slopes leave out spin–orbit coupling, which can change them.", "The remaining notes are on the crystal's structure and ground state.", "r²SCAN can choose the wrong magnetic order, or give one to a crystal that really has none."], "caution": "Some of these results are doubtful; see the notes after them.", "values": {"gap_slope_with_pressure_meV_per_GPa": 4.5, "gap_slope_with_log_volume_eV": -0.38, "least_direct_gap_slope_with_log_volume_eV": -0.38, "log_moment_slope_with_log_volume": 0.25, "hydrostatic_bulk_modulus_GPa": 85.5}, "structure": {"cell": {"a": 7.115, "b": 7.276, "c": 10.009}, "sites": [["Cu", "4e", 0, 0.25, 0.6464], ["Ni", "4c", 0.25, 0.25, 0.25], ["Sb", "4a", 0, 0, 0], ["S", "8h", 0, 0.0248, 0.2478], ["S", "8i", 0.2456, 0.25, 0.4927]], "relaxed_in": "r²SCAN", "starting_structure": "a calculated one from the Alexandria database"}, "ground_state": {"method": "r²SCAN", "program": "dft", "energy_above_hull_meV_per_atom": 25, "band_gap_eV": 0.12, "band_gap_with_spin_orbit_eV": 0.12, "magnetic_order": "antiferromagnetic"}, "notes_on_the_results": {"notes": ["With 1% less and more volume (steps of 0.01 in ln V), and the shape and atoms relaxed, in the same magnetic order, the pressure changes by +0.88 and −0.83 GPa, which is a bulk modulus of 85.5 GPa. Each 1% of volume changes a by 0.38%, b by 0.30% and c by 0.33%.", "The r²SCAN gap changes by +5 meV when squeezed and by −3 meV when stretched, so dE/d ln V is −0.38 eV and dE/dP is 4.5 meV per GPa.", "The gap stays direct, so the least direct gap has nearly the same slope.", "The integral of the spin density's size, which is 0.26 μB per atom, changes by −0.25% when squeezed and by +0.25% when stretched, so d ln m/d ln V is 0.25.", "A slope of under 1 eV in the volume is within the method's error, so even its sign is unsure.", "The remaining notes are on the crystal's structure and ground state.", "The ground state's band edges weren't searched for again with spin–orbit coupling, so its gap with that may be too wide.", "Calculated moments can open a gap as narrow as this crystal's in one that is really a metal, as r²SCAN's do in TaSe₂, though a real gap may also be wider."]}, "run_times": {"this_property": ["r²SCAN relaxation in a fixed cell, 8 runs (28 atoms, 72 k-points, spin-polarised): from 52 s (3 steps) to 2.9 min (4 steps) on 16 vCPUs (Intel Xeon), summing to 14 min.", "r²SCAN single point with band energies, 3 runs (28 atoms, 72 k-points, bands at 70 k-points, spin-polarised): 99 s to 2.2 min each on 16 vCPUs (Intel Xeon), summing to 5.5 min.", "Together these used 5.2 vCPU-hours."]}}